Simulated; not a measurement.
{"formula": "Cs2TlSc3F12", "space_group": "R-3m", "property": "relaxed structure and formation energy", "method": {"name": "r²SCAN", "program": "our DFT code", "known_error": "On oxides and halides in our tests, it missed measured formation enthalpies by 0.07 eV per atom and volumes by 1% on average. Its competing phases and elements may have used any of our builds. Put on one zero, their energies agreed within 0.13 meV per atom in nine of ten, but about one magnetic run in fifty ended in another state."}, "notes": ["A learned potential took the relaxation's first steps, and DFT finished it. No distortion of lower symmetry was looked for, except any that an order of spins or orbitals brings, so the crystal may be unstable against one.", "The values with spin–orbit coupling rest on a further run, with no atom moved. All the others leave it out. In our tests on six compounds, our DFT code and VASP differed by 0.01 eV per atom on average in the coupling's effect on the formation energy.", "The hull is built from a list of measured and predicted phases of these elements, in the same method. Most of those were relaxed by a learned potential and then loosely by DFT, which in a few left the potential's cell as it was.", "In our tests the cohesive energies of 22 transition metals missed by 0.4 eV per atom on average, and a compound carries its elements' errors in proportion.", "Without spin–orbit coupling, which lowers free atoms of Tl, Pb, Bi and Po, the cohesive energy is too high.", "A label such as F1 counts that element's sites, in the structure's order.", "The formation energy is relative to bcc Cs, hcp Tl, hcp Sc (ferromagnetic in r²SCAN, unlike the real metal; the moments lower that metal by about 40 meV per Sc atom) and F₂ molecules.", "Our list of phases has no other structure of this formula, so none was compared.", "The gap of a halide in r²SCAN is typically 25 to 35% too narrow, by our tests."], "values": {"formation_energy_eV_per_atom": -3.755, "energy_above_hull_meV_per_atom": 13, "cohesive_energy_eV_per_atom": 5.2, "band_gap_eV": 5.43, "gap_is_direct": false, "least_direct_gap_eV": 5.44, "density_g_per_cm3": 4.11, "volume_Å3_per_atom": 18.71, "magnetic_order": "none", "formation_energy_with_spin_orbit_eV_per_atom": -3.744, "band_gap_with_spin_orbit_eV": 5.41, "least_direct_gap_with_spin_orbit_eV": 5.43, "dimensions_of_bonding": 3, "is_polar": false, "nearest_neighbours_Å": {"Sc–F": 1.96, "Tl–F": 2.8, "Cs–F": 2.94}, "neighbours": {"Cs": "9 F (3 at 2.94, 3 at 3.48 and 3 at 3.77 Å) [6 more F at 3.93 Å]", "Tl": "6 F at 2.80 Å [TlF₆ octahedron, angles 78 to 102°]", "Sc": "6 F (2 at 1.96 and 4 at 2.04 Å) [ScF₆ octahedron]", "F1": "2 Sc at 2.04 Å (145° apart) and 2 Cs at 3.48 and 3.77 Å", "F2": "1 Sc at 1.96 Å, 1 Tl at 2.80 Å and 1 Cs at 2.94 Å"}, "shortest_distances_of_other_pairs_Å": {"Sc–Sc": 3.9, "Tl–Sc": 3.91}, "lowest_mixture_of_other_formulas": [{"formula": "CsScF4", "space_group": "Pmmn", "share_of_atoms": 0.667, "formation_energy_eV_per_atom": -3.9, "structure_is_by_analogy": true}, {"formula": "TlScF4", "space_group": "C2/c", "share_of_atoms": 0.333, "formation_energy_eV_per_atom": -3.505, "structure_is_from": "Alexandria"}], "energy_above_that_mixture_meV_per_atom": 13}, "structure": {"cell": {"a": 7.806, "c": 19.143}, "sites": [["Cs", "6c", 0, 0, 0.3808], ["Tl", "3a", 0, 0, 0], ["Sc", "9d", 0.5, 0, 0.5], ["F", "18h", 0.1253, 0.8747, 0.1549], ["F", "18h", 0.148, 0.852, 0.7316]], "relaxed_in": "r²SCAN", "before_relaxation": {"source": "a calculated one from the Alexandria database", "space_group": "R-3m", "cell": {"a": 7.919, "c": 19.623}, "sites": [["Cs", "6c", 0, 0, 0.3759], ["Tl", "3a", 0, 0, 0], ["Sc", "9d", 0.5, 0, 0.5], ["F", "18h", 0.1246, 0.8754, 0.1568], ["F", "18h", 0.1504, 0.8496, 0.7328]]}}, "notes_on_the_results": {"notes": ["Through its 6 F, Tl shares corners with 6 Sc. Through its 6 F, Sc shares corners with 2 Tl and 4 Sc (Sc–F–Sc 145°). That count leaves out Cs.", "No moments survive from a start with parallel spins.", "The band gap is indirect, from a point near k = (0.14, 0.19, 1.42) to Γ. The least direct gap lies at the zone-boundary point k = (0, 0, 1.5). Here k is in the reciprocal axes of the conventional cell."]}, "run_times": {"relaxation_and_ground_state": ["The learned potential PET-MAD, first guess at the structure, which DFT may not use (18 atoms): 11 s on 4 vCPUs (AMD EPYC).", "Our DFT code, r²SCAN single point, 2 runs (18 atoms): 8 s (16 k-points) and 18 s (3×3×3 k-mesh, spin-polarised) on 4 vCPUs (Intel Xeon).", "Our DFT code, r²SCAN relaxation (18 atoms, 3×3×3 k-mesh, 5 steps): 17 s on 4 vCPUs (Intel Xeon).", "Our DFT code, r²SCAN relaxation (18 atoms, 5×5×5 k-mesh, 2 steps): 8 s on 16 vCPUs (AMD EPYC).", "Our DFT code, r²SCAN single point with band energies (18 atoms, 3×3×3 k-mesh, bands at 40 k-points): 5 s on 16 vCPUs (AMD EPYC).", "Our DFT code, r²SCAN single point with band energies (18 atoms, 3×3×3 k-mesh, bands at 15 k-points): 16 s on 4 vCPUs (Intel Xeon).", "Our DFT code, r²SCAN+SOC single point with band energies (18 atoms, 16 k-points, bands at 8 k-points): 6 s on 16 vCPUs (AMD EPYC).", "Together these used 9.7 vCPU-minutes."]}}